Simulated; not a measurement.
{"formula": "NaAgPuI6", "space_group": "P312", "property": "refractive index and optical absorption", "method": {"name": "r²SCAN+rVV10 by independent particles, moved to HSE06's gap, without excitons, local fields, phonons or spin–orbit coupling", "program": "dft"}, "notes": ["The remaining notes are on the crystal's structure and ground state.", "A partly filled 5f shell has several states in r²SCAN, and a calculation can end in one that is up to 0.1 eV per atom above the lowest, with another gap and another ranking of the magnetic orders.", "r²SCAN puts the filled 5f levels of plutonium too high and the empty ones too low, so the real gap may be much wider than r²SCAN's, as it was by 1.5 to 2 eV in our tests of three dioxides.", "The ground state's band edges weren't searched for again with spin–orbit coupling, so its gap with that may be too wide. The ground state's two gaps alone don't show whether spin–orbit coupling has inverted the bands.", "r²SCAN+rVV10 can choose the wrong magnetic order, or give one to a crystal that really has none."], "caution": "Some of these results are doubtful; see the notes after them.", "structure": {"cell": {"a": 7.452, "c": 7.149}, "sites": [["Na", "1a", 0, 0, 0], ["Ag", "1d", "1/3", "2/3", 0.5], ["Pu", "1f", "2/3", "1/3", 0.5], ["I", "6l", 0.3488, 0.0031, 0.2506]], "relaxed_in": "r²SCAN+rVV10", "starting_structure": "a calculated one from the Alexandria database"}, "values": {"refractive_index_at_589_nm": null, "onset_of_direct_absorption_at_1_per_μm_eV": null}, "ground_state": {"method": "r²SCAN+rVV10", "program": "dft", "energy_above_hull_meV_per_atom": 37, "magnetic_order": "antiferromagnetic"}, "notes_on_the_results": {"notes": ["The unshifted direct gap is under 0.15 eV. The dipoles grow as one over that gap, and a shift doesn't shrink them, so the absorption near the edge can be far too high. So none of the figures in these notes is given as a value.", "Optical spectrum by independent particles, in the DFT code with r²SCAN+rVV10, without excitons, local fields, phonons or spin–orbit coupling. Every transition is moved up by 0.72 eV, which makes the least direct gap 0.85 eV, as in HSE06. The band gap in HSE06 is 0.82 eV, and without phonons nothing is absorbed between the two.", "The transition across r²SCAN+rVV10's least direct gap is forbidden or nearly so: its Kane energy 2|p|²/m is under 0.01 eV. No transition at that point up to 3.0 eV higher has a mean Kane energy of 1 eV.", "Averaged over polarisations, absorption reaches 1 per μm (10⁴ cm⁻¹) at 0.96 eV, which is 0.14 eV above the band gap of 0.82 eV, and 10 per μm at 1.46 eV. At 589 nm (2.10 eV) it is 5.0 per μm.", "Some polarisation reaches 1 per μm at 0.86 eV, and at 1.03 eV all of them do, a spread of 0.17 eV. By axis, it is first reached at 0.88 eV across c and 1.03 eV along c. In between, the strongest absorption falls back to 1.2 per μm, at 0.93 eV.", "Up to 8 eV, the mean ε₂, smoothed by 0.1 eV, has 5 peaks, of which the lowest in energy and the most prominent are 2.9 at 1.3 eV, 2.3 at 3.6 eV, 3.5 at 5.4 eV and 6.8 at 7.5 eV.", "With the ions held, the mean permittivity is 5.70 in the static limit, for a long-wave index of 2.39 and a birefringence of 0.058. At 589 nm the mean refractive index is 2.27 (2.37 across c and 2.08 along c), with a birefringence of 0.316. That photon's energy lies above the direct gap, so the index there is the real part of a complex one, and can change fast with the wavelength. The mean index rises by 0.0267 from 656 to 486 nm, for an Abbe number of 48.0, which doesn't count, since the crystal absorbs at or near those wavelengths.", "Sunlight (AM1.5G) offers 53.3 mA/cm² above the band gap of 0.82 eV, of which a film 500 nm thick on a mirror, with no reflection at its front, absorbs 49.8. With only the radiative loss of a perfect absorber with that gap, the film's efficiency would be 24.4%.", "The shift exceeds the gap that it corrects, so the strength of the absorption near the edge is uncertain. In a magnet one shift for all transitions is crude, and those within an ion's own shell, which colour many such crystals, are missing. With Pu, spin–orbit coupling could lower the edge by anything from almost nothing to about 1.2 eV, and no value from this spectrum is corrected for that. If p, d or f levels of Pu and I form a band edge, spin–orbit coupling mixes them, which can brighten a weak or forbidden transition, though not one that parity forbids, and can shrink the spread between polarisations. r²SCAN+rVV10 misplaces the f levels of Pu, so the transitions from or to them are unreliable.", "The order of its spins splits polarisations that the given structure makes alike, so the spread of the onsets is unsure, and the birefringence may owe something to that order.", "The remaining notes are on the crystal's structure and ground state.", "The ground state's moments on plutonium are the spins alone, without the orbital moments that spin–orbit coupling brings. The real moments on plutonium, and their order, may be quite different, or they may vanish.", "The spins lie 7.1 Å or more apart and hardly couple, so they would be paramagnetic at all but the lowest temperatures."], "on_the_method": {"known_error": "Our tests don't cover a spectrum that fails its checks."}}, "run_times": {"this_property": ["HSE06 single point with band energies, 4 runs (18 atoms, 12 k-points, spin-polarised): from 27 min (bands at 14 k-points) to 39 min (bands at 9 k-points) on 32 vCPUs, summing to 2.1 h.", "PBEsol+U single point, with its SCF unconverged (18 atoms, 4 k-points, spin-polarised): 3.0 min on 4 vCPUs (Intel Xeon).", "PBEsol+U single point, 2 runs (18 atoms, 4 k-points, spin-polarised): 38 s to 7.2 min each on 4 vCPUs (Intel Xeon).", "PBEsol+U search for the lowest filling of the orbitals (18 atoms, 4 k-points, spin-polarised, light settings): 6.5 min on 4 vCPUs (Intel Xeon).", "r²SCAN+rVV10 single point with independent-particle optics, 2 runs (18 atoms, 162 k-points, spin-polarised): 15 min (1 k-point for the optics, 49 empty bands) and 2.5 h (140 empty bands, k·p interpolation between the k-points) on 16 vCPUs.", "Together these used 113 vCPU-hours."]}}